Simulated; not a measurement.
{"formula": "Pd3P2S8", "space_group": "P-3m1", "property": "relaxed structure and ground state", "method": {"name": "r²SCAN", "program": "dft", "in_general": "The crystal is relaxed with density functional theory in a plane-wave PAW code, using r²SCAN, a meta-GGA functional, with spin. DFT starts from a learned potential's guess (PET-MAD or PET-OMat) where that lies near the starting structure, and from the starting structure too where the guess goes far. A few collinear magnetic orders are tried wherever a moment survives, and the relaxation keeps the starting symmetry unless such an order lowers it. All this is at 0 K, for perfectly ordered crystals, without zero-point energy, spin–orbit coupling, a Hubbard U or long-range dispersion forces."}, "values": {"volume_Å3_per_atom": 24.27, "density_g_per_cm3": 3.36, "formation_energy_eV_per_atom": -0.399, "cohesive_energy_eV_per_atom": 3.68, "band_gap_eV": 1.76, "least_direct_gap_eV": 1.85, "magnetic_order": "none"}, "structure": {"cell": {"a": 7.057, "c": 7.318}, "sites": [["Pd", "3e", 0.5, 0, 0], ["P", "2d", "1/3", "2/3", 0.3256], ["S", "2d", "1/3", "2/3", 0.5865], ["S", "6i", 0.1833, 0.8167, 0.1805]], "relaxed_in": "r²SCAN", "starting_structure": "a measured one from the Crystallography Open Database", "before_relaxation": {"space_group": "P-3m1", "cell": {"a": 6.836, "c": 7.239}, "sites": [["Pd", "3e", 0.5, 0, 0], ["P", "2d", "1/3", "2/3", 0.3], ["S", "2d", "1/3", "2/3", 0.58], ["S", "6i", 0.174, 0.826, 0.177]]}}, "measured": ["Measured at an unlisted temperature: a = 6.836 Å and c = 7.239 Å (Bither et al., Journal of Solid State Chemistry 3, 300, 1971; COD 1527147). The relaxed volume is 7.7% larger. In the measured cell, the relaxed fractional coordinates put every atom within 0.19 Å of its measured place."], "notes_on_the_results": {"notes": ["Relaxed Pd₃P₂S₈: space group P-3m1, 13 atoms in the primitive cell, 24.27 Å³ per atom, 3.36 g/cm³", "Neighbours: Pd has 4 S at 2.35 Å [PdS₄ square, angles 85 to 95°]. P has 4 S (1 at 1.91 and 3 at 2.12 Å). S1 has 1 P at 1.91 Å. S2 has 1 P at 2.12 Å and 2 Pd at 2.35 Å. The shortest Pd–Pd distance is 3.53 Å.", "The strongest bonds, judged by their lengths, form layers, and the shortest contact between those is Pd–S at 3.65 Å.", "DFT ends in this structure both from the starting structure and from a learned potential's guess.", "Formation energy: −0.399 eV per atom, from fcc Pd (space group Fm-3m, ferromagnetic in r²SCAN, unlike the real metal; the moments lower it by about 10 meV per atom), black P (space group Cmce; measured enthalpies usually start from red P or else from white P, which lies higher) and orthorhombic S₈ (space group Fddd).", "Magnetism: no moments survive from a start with parallel spins.", "Band gap (r²SCAN): 1.76 eV, indirect, from A to K. The least direct gap is 1.85 eV, at K."]}, "run_times": {"this_calculation": ["r²SCAN single point, 2 runs (13 atoms, 48 k-points, spin-polarised): 8 s each on 4 vCPUs (AMD EPYC).", "r²SCAN relaxation, 3 runs (13 atoms): from 11 s (18 k-points, 5 steps) to 14 s (3×3×3 k-mesh, 7 steps) on 4 vCPUs (AMD EPYC), summing to 38 s.", "r²SCAN relaxation (13 atoms, 135 k-points, 2 steps): 5 s on 16 vCPUs (AMD EPYC).", "r²SCAN single point with band energies, 2 runs (13 atoms, 48 k-points): 8 s (bands at 19 k-points) and 10 s (bands at 40 k-points) on 4 vCPUs (AMD EPYC).", "Together these used 6.1 vCPU-minutes."]}}